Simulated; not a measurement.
{"formula": "AgCuPO4", "space_group": "Pbca", "property": "surface energy and band edges", "of": {"face": "(0 1 0)", "termination": "AgCuO2, with O at 0.68 Å beneath it as cut"}, "method": {"name": "r²SCAN on a slab, with HSE06 for the band edges that are marked so", "program": "dft", "known_error": "Magnets with a gap are untested, and on ten faces of other crystals ionisation energies were on average 0.8 eV too low in r²SCAN and 0.4 eV off in HSE06, and up to 1.7 and 1.1 too low."}, "notes": ["The slab was started in the crystal's magnetic order, and no other was tried at the face.", "The band edges are the crystal's own, and leave out the face's states in the gap.", "The moments are sizes, for each element's outermost atoms, however deep those lie. Each is within a sphere whose radius is about 0.4 of its atom's shortest bond, so a change in that bond at the face changes the value by that alone.", "The slab's atoms weren't shaken in DFT, so any distortion that orders the orbitals at the face may have been missed. In our tests with a U on six faces whose ions have a choice of orbitals, shaking lowered two surface energies, by 12 and 23%.", "The slab is bare and stoichiometric. A learned potential (PET-OMat) chose its cut and starting positions, from which r²SCAN relaxed it, with its middle held. A reconstruction may have been missed.", "The remaining notes are on the crystal's structure and ground state.", "r²SCAN binds monovalent Cu in oxides too weakly against divalent Cu and the metal, by about 0.1 eV for each Cu atom in our test against measurement. So it makes Cu₂O unstable against CuO and Cu, though the real one is stable.", "r²SCAN can choose the wrong magnetic order, or give one to a crystal that really has none."], "caution": "Some of these results are doubtful; see the notes after them.", "structure": {"cell": {"a": 5.631, "b": 7.568, "c": 15.859}, "sites": [["Ag", "8c", 0.1356, 0.1744, 0.2166], ["Cu", "8c", 0.1139, 0.6815, 0.5234], ["P", "8c", 0.0964, 0.5196, 0.8893], ["O", "8c", 0.0431, 0.6563, 0.1126], ["O", "8c", 0.0518, 0.1639, 0.5639], ["O", "8c", 0.139, 0.5797, 0.7988], ["O", "8c", 0.1658, 0.5035, 0.4377]], "relaxed_in": "r²SCAN", "starting_structure": "a measured one from the Crystallography Open Database", "slab": {"atoms": 168, "thickness_A": 22.7, "surface_cell": {"a": 5.63, "b": 15.86, "gamma": 90.0}}}, "values": {"surface_energy_J_per_m2": 0.65, "ionisation_energy_eV": 7.0, "electron_affinity_eV": 5.77, "ionisation_energy_hse06_eV": 7.78, "electron_affinity_hse06_eV": 4.63, "gap_at_face_eV": 0.51, "filled_surface_states_above_valence_top_eV": 0.29, "empty_surface_states_below_conduction_bottom_eV": 0.42, "tensile_surface_stress_averaged_over_directions_N_per_m": 0.3, "outer_atoms_move_out_from_slab_middle_A": {"O": {"least": -0.12, "greatest": -0.01}, "Ag": -0.89, "Cu": -0.67}, "moment_within_spheres_of_topmost_atoms_μB": {"Cu": 0.55}, "their_moment_within_spheres_in_the_crystal_μB": {"Cu": 0.69}}, "ground_state": {"method": "r²SCAN", "program": "dft", "energy_above_hull_meV_per_atom": 6, "magnetic_order": "antiferromagnetic"}, "notes_on_the_results": {"notes": ["Relaxing moves Ag atoms by up to 1.1 Å, so the values are of a face that has rearranged, and may no longer end as it was cut.", "The cut breaks 9.0 Ag–O (2.43 to 2.60 Å) and 9.0 Cu–O (1.91 to 2.04 Å) bonds per nm², besides 4.5 Ag–O (2.75 Å) contacts, for the two new faces together.", "The remaining notes are on the crystal's structure and ground state.", "Without a U, the gap in r²SCAN of a compound with moments on an open d shell can be several times too narrow."]}, "run_times": {"this_property": ["The learned potential PET-OMat, first guess at the structure, which DFT may not use (56 atoms): 14 s on 4 vCPUs (AMD EPYC).", "The learned potential PET-OMat, screening and relaxations of candidate slabs, 5 runs: from 10 s (at most 96 atoms) to 35 min (at most 200 atoms, 12 faces) on 16 vCPUs, summing to 48 min.", "r²SCAN relaxation in a fixed cell, 8 runs (spin-polarised, cell with vacuum): from 50 s (56 atoms, 9 k-points, 7 steps) to 9.1 min (112 atoms, 12 k-points, 6 steps) on 16 vCPUs, summing to 36 min.", "r²SCAN relaxation in a fixed cell (280 atoms, 6 k-points, spin-polarised, cell with vacuum, 7 steps): 12 min on 32 vCPUs (Intel Xeon).", "r²SCAN single point, 16 runs (spin-polarised): from 19 s (56 atoms, 9 k-points, cell with vacuum) to 6.4 min (168 atoms, 8 k-points, cell with vacuum) on 16 vCPUs, summing to 41 min.", "r²SCAN single point (280 atoms, 8 k-points, spin-polarised, cell with vacuum): 13 min on 32 vCPUs (Intel Xeon).", "r²SCAN single point with band energies (280 atoms, 8 k-points, bands at 10 k-points, spin-polarised, cell with vacuum): 33 min on 32 vCPUs (Intel Xeon).", "r²SCAN single point with band energies, 4 runs (spin-polarised): from 59 s (56 atoms, 18 k-points, bands at 1 k-point) to 11 min (168 atoms, 10 k-points, bands at 18 k-points, cell with vacuum) on 16 vCPUs, summing to 22 min.", "HSE06 single point with band energies (56 atoms, 12 k-points, bands at 3 k-points, spin-polarised): 82 s on 32 vCPUs (AMD EPYC).", "HSE06 single point, out of memory (168 atoms, 3 k-points, spin-polarised, cell with vacuum): 64 s on 16 vCPUs (AMD EPYC).", "HSE06 single point, 3 runs (spin-polarised, cell with vacuum): from 2.9 min (56 atoms, 9 k-points) to 18 min (112 atoms, 6 k-points) on 16 vCPUs, summing to 28 min.", "Together these used 78 vCPU-hours.", "These runs were for 5 cuts of its faces together."]}}